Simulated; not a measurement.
{"formula": "Nb4GaGeC2", "space_group": "P-6m2", "property": "orbital make-up of the electronic states", "method": {"name": "r²SCAN, with Löwdin's projections of the states", "program": "our DFT code", "known_error": "In our tests on 61 crystals, our DFT code and VASP agreed within 0.05 eV on a centre and 1 point on a share nine times in ten, but another choice of orbitals often changes a share by 10 to 60% of itself, and typically moves a centre by 0.1 eV, or by 0.3 for an early metal's d and 0.7 for a metal's p."}, "notes": ["Our DFT code projects the states on free atoms' orbitals, made orthogonal by Löwdin's method, and our own script averages over energy, so counts and shares are approximate.", "A shell's centre is the mean energy of the middle 80% of its filled states, over all its element's atoms, and its marks are the means around their 10% and 90% points. Its count includes its share of the bonds, so a formally empty shell has one too.", "Energies are from the Fermi level, and states are counted down to −17 eV. A shell may have gaps between its marks, so its centre is a mean and needn't be a level. Weight in a distant band can pull a mark far out, and the centre too.", "Densities of states are of both spins, and are converged to about 5%, except beside narrow peaks and in dips. Those at the Fermi level are averaged over about 0.1 eV, so beside a steep edge they take in its tail.", "The rest of the states lies in shells that aren't named, such as most elements' outer s, or in no orbital, as between the atoms. Most metals' empty p shells aren't projected on, so their neighbours' counts and shares take in part of that weight."], "structure": {"cell": {"a": 3.202, "c": 12.979}, "sites": [["Nb", "2g", 0, 0, 0.3468], ["Nb", "2h", "1/3", "2/3", 0.1635], ["Ga", "1a", 0, 0, 0], ["Ge", "1d", "1/3", "2/3", 0.5], ["C", "2i", "2/3", "1/3", 0.2542]], "relaxed_in": "r²SCAN", "starting_structure": "a calculated one, made by putting other elements into a structure from the Materials Project or the Crystallography Open Database and relaxing it with the learned potential PET-OMat"}, "values": {"filled_shells": {"Nb 4d": {"electrons_per_atom": 4.1, "centre_eV": -3.3, "lower_mark_eV": null, "upper_mark_eV": -0.6}, "Ga 4s": {"electrons_per_atom": 1.1, "centre_eV": -6.45, "lower_mark_eV": -8.6, "upper_mark_eV": -3.7}, "Ga 4p": {"electrons_per_atom": 2.1, "centre_eV": -2.84, "lower_mark_eV": -7.0, "upper_mark_eV": -1.2}, "Ge 4s": {"electrons_per_atom": 1.3, "centre_eV": -9.07, "lower_mark_eV": -10.8, "upper_mark_eV": -5.5}, "Ge 4p": {"electrons_per_atom": 2.7, "centre_eV": -3.32, "lower_mark_eV": -6.8, "upper_mark_eV": -1.0}, "C 2p": {"electrons_per_atom": 3.1, "centre_eV": -4.7, "lower_mark_eV": -6.0, "upper_mark_eV": -3.3}}, "states_at_the_fermi_level_per_eV_per_atom": 0.34, "mean_states_per_eV_per_atom_in_ranges_from_the_fermi_level": {"−1.5 to 0 eV": 0.37, "−0.3 to 0 eV": 0.4, "0 to 0.3 eV": 0.39, "0 to 1.5 eV": 0.47}, "shares_at_the_fermi_level_percent": {"Nb 4d": 73, "Ge 4p": 10, "C 2p": 6, "Ga 4p": 6, "Ge 4s": 1, "Ga 4s": 1, "the rest": 3}, "states_at_the_fermi_level_per_eV_per_atom_of_its_element": {"Nb 4d": 0.5, "Ga 4s": 0.028, "Ga 4p": 0.16, "Ge 4s": 0.032, "Ge 4p": 0.29, "C 2p": 0.083}}, "ground_state": {"method": "r²SCAN", "program": "our DFT code", "energy_above_hull_meV_per_atom": 16, "magnetic_order": "none"}, "notes_on_the_results": {"notes": ["Part of Nb 4d lies far down, among the s bands, which pull its lower mark down to −8.0 eV, so that isn't given as a value.", "Within 1.5 eV of the Fermi level the density of states, per eV and atom and averaged over about 0.1 eV, is highest (0.59) at −0.40 eV. Within 1.5 eV of the Fermi level it is lowest (0.27) at −1.45 eV."]}, "run_times": {"this_property": ["Our DFT code, r²SCAN single point with density of states (8 atoms, 507 k-points, 2,880-point k-mesh for the density of states): 53 s on 4 vCPUs (AMD EPYC)."]}}